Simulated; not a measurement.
{"defect": "a vacancy of O", "place": "7.9 Å from the electrode's outer plane at interface 2, in the amorphous Al₂O₃", "stack": "amorphous Al₂O₃ between W(110) electrodes with 6.2 more O per nm²", "series": ["A vacancy of O, in a stack of amorphous Al₂O₃ between W(110) electrodes with 6.2 more O per nm², by its depth"], "model": "The clean cell has 259 atoms and an area of 114 Å², with sides of 10.4 and 11.0 Å. It repeats the electrode and the oxide with no vacuum, so it's a shorted capacitor with two interfaces, whose outer planes of metal are 19.1 Å apart. The electrode is 5 atomic planes of bcc W(110). It has r²SCAN's lattice. The oxide has 7 O atoms beyond its formula for each interface. So thin a glass lies partly in layers along the electrodes. The learned potential PET-MAD melted the oxide and cooled it over 19 ps to its bulk's density, with springs that kept the electrode whole and the layers from mixing. r²SCAN took the lowest of 3 such stacks, tried 14 local disturbances on it (none of the last round lowered it by over 0.06 eV), and relaxed its atoms and period. It is one model, and a real interface has many structures. A barrier comes from a straight line through the oxide's inner potentials, extended towards the metal, though in a glass they can bend. ", "method": "Plane-wave PAW DFT, with waves that fade out about a cutoff of 510 eV and end at 561, a shifted 2×2×1 k-mesh and 0.2 eV of Gaussian smearing, extrapolated to none. The meta-GGA r²SCAN and the screened hybrid HSE06 each relaxed all the atoms, and the meta-GGA LAK is a single point on r²SCAN's structures. Each functional's last run had a search for lower electronic states, and a free spin unless a note says otherwise. A hybrid gives the oxide the widest gap of these, and is the least suited to the metal. The learned potential PET-MAD relaxed 17 starts at this site. r²SCAN relaxed 3 of the resulting forms and the unrelaxed site, and then the lowest with its ions moved as for a higher and a lower charge. HSE06 began from r²SCAN's lowest, from any near rival of another charge, from the unrelaxed site, and with those moves if a level lay near the Fermi level. Before r²SCAN's lowest form was chosen, another learned potential relaxed 64 distortions of the best so far, and r²SCAN relaxed 3 of the new forms that it gave. The lattice is the clean stack's. Every formation energy includes r²SCAN's step to a 4×4×1 mesh, which is +0.06 eV. The oxide's band edges are its bulk's in the same functional, lined up by the potential at its inner atoms. A glass's lie in the tails of its bands. The cell is neutral, so any charge on the defect comes from the electrodes, whose Fermi level sets it. Every value is for this cell's 8.8 × 10¹³ defects per cm², with no correction to a lone defect. Inside the oxide that density favours smaller charges, lowers a positive defect's levels and raises a negative one's. No value has vibrations or temperature.", "known_errors": "Against 10 measured barriers for electrons, in stacks with stoichiometric interfaces, HSE06 was 1.34 eV off on average (42% of their size), mostly too low. That failed our check, as it did no better between like cases than predicting no change. Against 8 measured barriers for electrons, in stacks with oxidised interfaces, HSE06 was 0.80 eV off on average (25% of their size), mostly too low. That failed our check, as it did no better between like cases than predicting no change. A defect's shift of the barrier had the measured sign in 9 of 9 cases in HSE06, as a median over sites, though 7 of those medians were under 0.1 eV. No formation energy or size of a shift was checked. Where this model's barriers differ from a real gate's, a defect inside the oxide can take another charge there, and its energy differs by about its charge times that. In r²SCAN, doubling the cell's area (at one k-point) lowered the formation energies of charged defects inside the oxide by 0.07 to 0.21 eV in HfO₂ (four cases, averaging 3.5% of their mean size) and by 0.4 to 0.5 eV in SiO₂ (three, 23%). It moved two in amorphous Al₂O₃ by −0.1 and +0.7 eV, the second of which had rebuilt the small cell's glass, and two at an interface by up to 0.06 eV. A harder search, from other random starts, agreed within 0.02 eV in 22 of 23 sampled cases, and lowered one O vacancy in a glass by 1.4 eV (23%). Both used only PET-MAD. Further starts from another learned potential lowered 5 of 50 cases by over 0.1 eV, by a median of 0.4 eV (19%) and up to 4.8, and the method says whether this case had those. No search annealed, so a lower form can still be missed, above all in a glass.", "notes": ["In HSE06 and r²SCAN the bonding also changed over 5 Å from the defect (7 bonds), which is particular to this model, and the bands' shifts include that dipole. Atoms there moved by up to 0.8 Å, so in another cell the energy could differ by half an eV or more.", "By a continuum model that is good to about a factor of two, with a charge of +2 its periodic copies raise the formation energy by roughly 0.5 eV, against a lone defect's between the same electrodes.", "In HSE06, LAK and r²SCAN the program warned that some Bader basins are unstable, as they can be in a metal, so those atoms' charges are less sure.", "So the bands' shifts may include about that much of the stack's own rearrangement."], "conventions": "A formation energy exchanges atoms with O₂ molecules. Edges and peaks count from the Fermi level, and the near atoms' places from the defect, with z rising through the oxide from interface 1 to 2. The barrier runs from the Fermi level to the oxide's conduction edge, and HSE06's is for its own relaxed stack. The bands' shift fades towards a far electrode because the two are shorted. A peak is one in the density of Kohn–Sham states on the oxide's atoms near the defect, between −5 and +2.8 eV, and isn't a charge transition level. An orbital of both spins that lay wholly on those atoms would count as two states. The defect's charge state counts from the clean site, and is inferred from the count of electrons, the spin and the electrode's gain of Bader electrons, where those agree. Other charge states are given if they were found within 0.7 eV in r²SCAN, or 0.35 in HSE06. The electrode's gain is a tenth to four fifths of the charge, since the oxide's polarisation offsets part of it, and its outer layer can take part. The energy of moving this site's O atom elsewhere is the vacancy's formation energy plus that of the O in its new place, in a separate cell with r²SCAN's structure, so the two don't interact. A negative scavenging energy means that the electrode's interior would take it. An O that is added at the interface often takes another's site and pushes that one along it or into the oxide, so its energy depends on this model's structure.", "the_site_in_the_clean_stack_in_r²SCAN": [{"atom": "O144", "bonds_angstrom": ["Al 1.73", "Al 1.75", "Al 2.00"], "bader_charge": -1.72}], "formation_energy_eV": {"HSE06": 5.57, "LAK": 5.69, "r²SCAN": 5.91}, "inferred_charge_state": {"HSE06": "+2", "LAK": "+2", "r²SCAN": "+2"}, "other_charge_states_found_eV_higher": {"LAK": {"0": 0.53}, "r²SCAN": {"0": 0.41}}, "scavenging_energies_eV": {"between the electrode's inner atoms": {"HSE06": 6.33, "LAK": 6.47, "r²SCAN": 6.28}}, "moving_its_O_to_the_nearer_interface_eV": {"HSE06": 1.68, "LAK": 1.71, "r²SCAN": 1.81}, "agreement_of_the_functionals": {"formation_energy": "the same sign in all, with a spread of 0.34 eV, or 6% of its mean size"}, "relaxed_structure": {"HSE06": {"bonds_angstrom": {"Al131": {"O222": 1.73, "O85": 1.74, "O155": 1.78, "O203": 1.81}, "Al215": {"O229": 1.73, "O166": 1.79, "O143": 1.79, "O133": 1.87}, "Al187": {"O123": 1.67, "O203": 1.77, "O143": 1.79, "O152": 1.85}}, "distances_across_the_vacancy_angstrom": {"Al131–Al187": {"now": 3.1, "clean": 2.68}, "Al215–Al187": {"now": 3.37, "clean": 2.74}, "Al131–Al215": {"now": 4.02, "clean": 3.3}}, "new_bonds_between_host_atoms_angstrom": {"W7–Al213": 2.99, "O101–Al165": 1.86, "O125–Al161": 2.09, "Al126–O228": 1.97, "Al131–O155": 1.78, "O133–Al215": 1.87}, "broken_bonds_angstrom": {"W77–O86": 3.22, "W78–O101": 2.9, "Al105–O169": 2.78, "Al108–O123": 3.0, "O132–Al197": 2.76, "O155–Al213": 3.15, "Al165–O228": 3.1, "O175–Al193": 2.76}, "largest_move_of_a_host_atom_angstrom": {"within 5 Å": 0.91, "beyond": 0.85}, "near_atoms_angstrom": {"O143": [-0.8, 0.05, -1.31], "Al215": [-0.56, 1.64, -0.5], "Al187": [-0.89, -1.7, -0.92], "O133": [0.44, 2.11, 1.0], "O203": [-1.32, -1.99, 0.78], "Al131": [-0.23, -1.4, 2.1], "O222": [-0.91, 0.13, 2.53], "O123": [0.51, -2.47, -1.37], "O85": [1.41, -1.86, 1.77], "O243": [2.88, -0.48, -0.43], "O166": [-2.29, 2.07, -0.32], "Al151": [-0.55, 1.86, 2.45], "Al105": [-1.81, 0.19, -2.84], "O229": [-0.13, 3.11, -1.3], "Al156": [2.81, -1.89, 0.69], "O199": [2.28, 0.82, -2.68], "Al108": [2.78, -0.72, -2.28], "O152": [-2.17, -2.1, -2.19], "O155": [-0.24, -2.27, 3.65]}}, "r²SCAN": {"bonds_angstrom": {"Al131": {"O222": 1.73, "O85": 1.74, "O155": 1.78, "O203": 1.81}, "Al215": {"O229": 1.73, "O143": 1.79, "O166": 1.8, "O133": 1.87}, "Al187": {"O123": 1.67, "O203": 1.77, "O143": 1.79, "O152": 1.85}}, "distances_across_the_vacancy_angstrom": {"Al131–Al187": {"now": 3.09, "clean": 2.68}, "Al215–Al187": {"now": 3.37, "clean": 2.74}, "Al131–Al215": {"now": 4.0, "clean": 3.3}}, "new_bonds_between_host_atoms_angstrom": {"W7–Al213": 3.01, "O101–Al165": 1.87, "Al126–O228": 1.96, "Al131–O155": 1.78, "O133–Al215": 1.87}, "broken_bonds_angstrom": {"W77–O86": 3.22, "W78–O101": 2.88, "Al105–O169": 2.79, "Al108–O123": 3.03, "O132–Al197": 2.76, "O155–Al213": 3.09, "Al165–O228": 3.09, "O175–Al193": 2.76}, "largest_move_of_a_host_atom_angstrom": {"within 5 Å": 0.92, "beyond": 0.82}}}, "other_minima_without_the_electronic_search": {"HSE06": [{"eV_higher": 0.51}, {"eV_higher": 0.55}], "r²SCAN": [{"eV_higher": 0.04}, {"eV_higher": 0.41}, {"eV_higher": 0.64}]}, "electrons": {"HSE06": {"oxide_edges_nearest_the_defect_in_the_clean_stack_eV": {"valence": -4.01, "conduction": 1.43}, "those_edges_as_the_layer_of_defects_shifts_them_eV": {"valence": -4.53, "conduction": 0.91}, "peaks_that_it_adds_in_that_gap": "none found", "bader_electrons_gained_by_the_electrode": 1.12, "bader_charges": {"Al131": 2.57, "Al215": 2.57, "Al187": 2.56}, "their_changes_from_the_clean_stack": {"Al131": 0.0, "Al215": -0.01, "Al187": -0.02}, "spin_on_the_near_atoms_muB": 0.0, "shift_of_the_oxide's_bands_eV_by_distance_from_that_interface": {"4 Å": -0.37, "7 Å": -0.58, "10 Å": -0.49, "13 Å": -0.25, "15 Å": -0.18}}, "LAK": {"oxide_edges_nearest_the_defect_in_the_clean_stack_eV": {"valence": -3.29, "conduction": 1.2}, "those_edges_as_the_layer_of_defects_shifts_them_eV": {"valence": -3.8, "conduction": 0.69}, "peaks_that_it_adds_in_that_gap": "none found", "bader_electrons_gained_by_the_electrode": 0.96, "bader_charges": {"Al131": 2.59, "Al215": 2.58, "Al187": 2.58}, "their_changes_from_the_clean_stack": {"Al131": 0.0, "Al215": -0.01, "Al187": -0.02}, "spin_on_the_near_atoms_muB": 0.0, "shift_of_the_oxide's_bands_eV_by_distance_from_that_interface": {"4 Å": -0.37, "7 Å": -0.56, "10 Å": -0.41, "13 Å": -0.23, "15 Å": -0.19}}, "r²SCAN": {"oxide_edges_nearest_the_defect_in_the_clean_stack_eV": {"valence": -3.18, "conduction": 1.19}, "those_edges_as_the_layer_of_defects_shifts_them_eV": {"valence": -3.69, "conduction": 0.68}, "peaks_that_it_adds_in_that_gap": "none found", "bader_electrons_gained_by_the_electrode": 1.1, "bader_charges": {"Al131": 2.58, "Al215": 2.58, "Al187": 2.58}, "their_changes_from_the_clean_stack": {"Al131": 0.0, "Al215": -0.01, "Al187": -0.02}, "spin_on_the_near_atoms_muB": 0.0, "shift_of_the_oxide's_bands_eV_by_distance_from_that_interface": {"4 Å": -0.37, "7 Å": -0.57, "10 Å": -0.41, "13 Å": -0.24, "15 Å": -0.18}}}, "run_times": ["search of the defect's forms with the learned potential PET-MAD, 3 runs (258 to 260 atoms): 225 to 701 s each on 16 vCPUs (AMD EPYC).", "relaxation with r²SCAN, 18 runs (259 to 260 atoms): 66 to 437 s each on 16 vCPUs (AMD EPYC, Intel Xeon, Intel Xeon 6975P-C).", "single point with r²SCAN, 10 runs (258 to 260 atoms): 133 to 1,264 s each on 32 vCPUs (AMD EPYC, AMD EPYC 9755, Intel Xeon).", "relaxation with r²SCAN, 9 runs (258 atoms): 275 to 1,366 s each on 32 vCPUs (AMD EPYC, AMD EPYC 9755, Intel Xeon).", "relaxations with a learned potential, and not DFT, 3 runs (258 to 260 atoms): 9 to 14 s each on one shared H100.", "single point with HSE06, 4 runs (259 to 260 atoms): 111 to 151 s each on one H200.", "relaxation with HSE06 (259 atoms): 29 s on one H200.", "relaxation with HSE06, 4 runs (258 atoms): 868 to 3,193 s each on 60 vCPUs (Intel Xeon).", "single point with HSE06 (258 atoms): 147 s on one H100.", "relaxation with HSE06 (259 atoms): 30 s on one H100.", "single point with LAK, 6 runs (258 to 260 atoms): 511 to 1,462 s each on 32 vCPUs (AMD EPYC, AMD EPYC 9755, Intel Xeon).", "survey of an interstitial's places with the learned potential PET-MAD, 2 runs (260 atoms): 118 to 129 s each on 16 vCPUs (AMD EPYC, Intel Xeon).", "single point with PBEsol, 3 runs (259 to 260 atoms): 203 to 451 s each on 32 vCPUs (AMD EPYC, Intel Xeon)."]}